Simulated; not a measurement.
{"series": "Scattering at the faces of RuAl (CsCl type), with one adsorbed F in the cell", "what_changes": "the face", "about": "These values are gathered from the members' own records, and the series may have further members that aren't given here. A pair of members is compared in the methods that have both. The methods disagree on it if two put it in opposite orders, each by more than any stated margin, and it's otherwise too close to tell if one is within that margin. Signs are counted likewise. A percentage is null where the mean size is within the margin. Agreement between methods doesn't show that they're right.", "quantities": [{"quantity": "the defect's cross-section, in Å²", "methods_and_checks": ["Plane-wave PAW DFT in the DFT code gave the probabilities with which the face reflects each Bloch state at the Fermi level of a half-infinite crystal into each other one. Boltzmann's equation then gave what that costs a current along the face, with the crystal's own band velocities and one mean free path for all states. Nothing is fitted. Structures were relaxed in r²SCAN (with rVV10 under a sheet), in cells about 1 nm wide, but for steps and ordered layers. A learned potential first relaxed any defects and roughness, and annealed or melted any cover that was laid at random, which may have ordered. All methods share those structures. Faces and their endings were chosen by their geometry, and not by their energies. drift_lost is 0 for a face that keeps every electron's velocity along it, and 1 for a diffuse one, and it passes 1 where electrons are turned back. One minus it is the specularity that gives a thick film the same resistivity under Fuchs' boundary condition on this crystal's own Fermi surface. That isn't the one that the free-electron formula would fit, nor the share that keeps its wavevector. The added resistivity times the thickness is for one such face on a film that is much thicker than the mean free path, and doesn't depend on that path. Both are means over the current's directions in the face, unless one is named. A point defect's cross-section is the rise in drift_lost over the flat bare face's, times the area for each defect. The atoms are frozen. Left out are roughness on scales beyond the cell, any conduction by surface states or by a covering layer itself, collisions while an electron lingers at the face, and a thin film's own quantised bands. This method missed its lab check. The main method differed from 14 measured rises in resistivity of thin single-crystal films, of 6 elemental metals, by a factor of 1.8 on average (all too low), with a guessed roughness or cover and the other face diffuse. In the one magnet it was over fourfold too low. It differed from 12 measured effects of covering or roughening a face by a factor of 2.0 on average, and on differences between one metal's covers did hardly better than predicting none. Nearly all of those measurements are from one laboratory. No compound has a firm check. Earlier calculations of scattering at faces missed too. For adsorbates in eight small cells, a cutoff of 570 eV, a thicker slab and a denser self-consistent mesh each moved drift_lost by at most 1.5%, four times the summed k-points by at most 3% (but one bare face's by 7%), and a deeper and finer relaxation by at most 6%. Cells 1.5 times as wide moved it by at most 3% for four rough faces and by +13% for an oxidised one, and raised four lone adsorbates' cross-sections by 0 to 23%. A smearing of 0.2 eV can itself change a face's reflections. Quantum wave packets, in tight-binding models fitted to DFT, were run on wide unrelaxed films 4 to 10 nm thick, with a lifetime of 15 fs. Their rise over the bulk's resistivity was the following multiple of this model's for the same finite film: 1.07 to 1.4 for rough Cu(111) and Cu(100), 1.4 to 1.6 for rough Rh(111), 1.6 to 2.4 for rough Mo(100), 0.8 to 0.9 for flat Cu(111), 1.2 to 1.3 for flat Rh(111), and 1.6 to 1.9 for flat Mo(100). On flat Cu(100) they gave a rise of 2 to 4%, where this model gives under 0.5%."], "members": [{"member": "RuAl(100), ending in Al", "note": "It has one in each 142 Å². Its own record has a doubt.", "r²SCAN": 1.2, "PBEsol": 1.3, "LAK": 1.2}, {"member": "RuAl(110)", "note": "It has one in each 101 Å².", "r²SCAN": 13.9, "PBEsol": 12.4, "LAK": 15.2}], "agreement": {"margin": 1.5, "all methods": {"on_each_member's_sign": {"agree": 1, "disagree": 0, "too_close_to_tell": 1}, "on_each_pair's_order": {"agree": 1, "disagree": 0}}, "PBEsol against r²SCAN": {"on_each_member's_sign": {"agree": 1, "disagree": 0, "too_close_to_tell": 1}, "on_each_pair's_order": {"agree": 1, "disagree": 0}, "mean_difference": -0.7, "mean_absolute_difference_as_percent_of_the_mean_size": 10.6, "mean_absolute_difference_in_changes_between_members_as_percent_of_their_mean_size": 12.6}, "LAK against r²SCAN": {"on_each_member's_sign": {"agree": 1, "disagree": 0, "too_close_to_tell": 1}, "on_each_pair's_order": {"agree": 1, "disagree": 0}, "mean_difference": 0.65, "mean_absolute_difference_as_percent_of_the_mean_size": 8.6, "mean_absolute_difference_in_changes_between_members_as_percent_of_their_mean_size": 10.2}}}, {"quantity": "the rise in resistivity times thickness for one defect on each nm², in µΩ cm nm", "methods_and_checks": ["Plane-wave PAW DFT in the DFT code gave the probabilities with which the face reflects each Bloch state at the Fermi level of a half-infinite crystal into each other one. Boltzmann's equation then gave what that costs a current along the face, with the crystal's own band velocities and one mean free path for all states. Nothing is fitted. Structures were relaxed in r²SCAN (with rVV10 under a sheet), in cells about 1 nm wide, but for steps and ordered layers. A learned potential first relaxed any defects and roughness, and annealed or melted any cover that was laid at random, which may have ordered. All methods share those structures. Faces and their endings were chosen by their geometry, and not by their energies. drift_lost is 0 for a face that keeps every electron's velocity along it, and 1 for a diffuse one, and it passes 1 where electrons are turned back. One minus it is the specularity that gives a thick film the same resistivity under Fuchs' boundary condition on this crystal's own Fermi surface. That isn't the one that the free-electron formula would fit, nor the share that keeps its wavevector. The added resistivity times the thickness is for one such face on a film that is much thicker than the mean free path, and doesn't depend on that path. Both are means over the current's directions in the face, unless one is named. A point defect's cross-section is the rise in drift_lost over the flat bare face's, times the area for each defect. The atoms are frozen. Left out are roughness on scales beyond the cell, any conduction by surface states or by a covering layer itself, collisions while an electron lingers at the face, and a thin film's own quantised bands. This method missed its lab check. The main method differed from 14 measured rises in resistivity of thin single-crystal films, of 6 elemental metals, by a factor of 1.8 on average (all too low), with a guessed roughness or cover and the other face diffuse. In the one magnet it was over fourfold too low. It differed from 12 measured effects of covering or roughening a face by a factor of 2.0 on average, and on differences between one metal's covers did hardly better than predicting none. Nearly all of those measurements are from one laboratory. No compound has a firm check. Earlier calculations of scattering at faces missed too. For adsorbates in eight small cells, a cutoff of 570 eV, a thicker slab and a denser self-consistent mesh each moved drift_lost by at most 1.5%, four times the summed k-points by at most 3% (but one bare face's by 7%), and a deeper and finer relaxation by at most 6%. Cells 1.5 times as wide moved it by at most 3% for four rough faces and by +13% for an oxidised one, and raised four lone adsorbates' cross-sections by 0 to 23%. A smearing of 0.2 eV can itself change a face's reflections. Quantum wave packets, in tight-binding models fitted to DFT, were run on wide unrelaxed films 4 to 10 nm thick, with a lifetime of 15 fs. Their rise over the bulk's resistivity was the following multiple of this model's for the same finite film: 1.07 to 1.4 for rough Cu(111) and Cu(100), 1.4 to 1.6 for rough Rh(111), 1.6 to 2.4 for rough Mo(100), 0.8 to 0.9 for flat Cu(111), 1.2 to 1.3 for flat Rh(111), and 1.6 to 1.9 for flat Mo(100). On flat Cu(100) they gave a rise of 2 to 4%, where this model gives under 0.5%."], "members": [{"member": "RuAl(100), ending in Al", "note": "It has one in each 142 Å². Its own record has a doubt.", "r²SCAN": 0.1, "PBEsol": 0.11, "LAK": 0.1}, {"member": "RuAl(110)", "note": "It has one in each 101 Å².", "r²SCAN": 1.51, "PBEsol": 1.35, "LAK": 1.66}], "agreement": {"margin": 0.2, "all methods": {"on_each_member's_sign": {"agree": 1, "disagree": 0, "too_close_to_tell": 1}, "on_each_pair's_order": {"agree": 1, "disagree": 0}}, "PBEsol against r²SCAN": {"on_each_member's_sign": {"agree": 1, "disagree": 0, "too_close_to_tell": 1}, "on_each_pair's_order": {"agree": 1, "disagree": 0}, "mean_difference": -0.075, "mean_absolute_difference_as_percent_of_the_mean_size": 10.6, "mean_absolute_difference_in_changes_between_members_as_percent_of_their_mean_size": 12.1}, "LAK against r²SCAN": {"on_each_member's_sign": {"agree": 1, "disagree": 0, "too_close_to_tell": 1}, "on_each_pair's_order": {"agree": 1, "disagree": 0}, "mean_difference": 0.075, "mean_absolute_difference_as_percent_of_the_mean_size": 9.3, "mean_absolute_difference_in_changes_between_members_as_percent_of_their_mean_size": 10.6}}}]}